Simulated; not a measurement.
{"formula": "ZnFeP2O7", "space_group": "P-1", "property": "electric field gradients and quadrupole couplings", "method": {"name": "r²SCAN+U (U = 2.5 eV on Fe)", "program": "dft", "known_error": "In our tests on 74 crystals, none a known magnet or with a U, 83 quadrupole couplings lay typically 10% from the measured ones, but small ones can be far off, and in four salts with nearly degenerate d orbitals Fe's Mössbauer splittings were mostly 1.6 to 3 times too large."}, "notes": ["The gradients are for atoms at rest. Vzz is the tensor's principal value of largest size. A coupling is the size of eQVzz/h, for the isotope's tabulated quadrupole moment Q (Stone, IAEA, INDC(NDS)-0833, 2021). A site's number counts its element's sites in the structure's order.", "The gradients are those of the magnetic state, whose order, uneven filling of the orbitals or slight distortion can give a site a gradient or an asymmetry that the structure's symmetry forbids. Where it makes a site's atoms differ, the largest is given. An NQR line leaves out the hyperfine field of that order, which would split it.", "The remaining notes are on the crystal's structure and ground state.", "In our tests on oxides, the gap in r²SCAN with a U missed measured ones by 0.5 eV on average, and was about as often too wide as too narrow.", "r²SCAN+U can choose the wrong magnetic order, or give one to a crystal that really has none."], "caution": "The crystal's structure or ground state is in some doubt; see the notes after the results.", "values": {"sites": {"Zn": {"Vzz_1e21_V_per_m2": -4.78, "asymmetry": 0.39, "Vzz_axis": "towards a neighbouring O", "isotope": "67Zn", "quadrupole_coupling_size_MHz": 14.1, "highest_NQR_line_MHz": 4.11}, "Fe": {"Vzz_1e21_V_per_m2": 14.9, "asymmetry": 0.54}, "P1": {"Vzz_1e21_V_per_m2": 5.5, "asymmetry": 0.1}, "P2": {"Vzz_1e21_V_per_m2": 6.39, "asymmetry": 0.13}, "O1": {"Vzz_1e21_V_per_m2": 9.48, "asymmetry": 0.69, "isotope": "17O", "quadrupole_coupling_size_MHz": 5.87, "highest_NQR_line_MHz": 1.63}, "O2": {"Vzz_1e21_V_per_m2": 9.65, "asymmetry": 0.64, "isotope": "17O", "quadrupole_coupling_size_MHz": 5.98, "highest_NQR_line_MHz": 1.68}, "O3": {"Vzz_1e21_V_per_m2": 9.4, "asymmetry": 0.5, "isotope": "17O", "quadrupole_coupling_size_MHz": 5.82, "highest_NQR_line_MHz": 1.67}, "O4": {"Vzz_1e21_V_per_m2": 9.8, "asymmetry": 0.33, "isotope": "17O", "quadrupole_coupling_size_MHz": 6.07, "highest_NQR_line_MHz": 1.78}, "O5": {"Vzz_1e21_V_per_m2": 9.34, "asymmetry": 0.6, "isotope": "17O", "quadrupole_coupling_size_MHz": 5.78, "highest_NQR_line_MHz": 1.63}, "O6": {"Vzz_1e21_V_per_m2": 14.8, "asymmetry": 0.2, "isotope": "17O", "quadrupole_coupling_size_MHz": 9.19, "highest_NQR_line_MHz": 2.73}, "O7": {"Vzz_1e21_V_per_m2": 9.19, "asymmetry": 0.71, "isotope": "17O", "quadrupole_coupling_size_MHz": 5.69, "highest_NQR_line_MHz": 1.58}}}, "structure": {"cell": {"a": 5.554, "b": 6.318, "c": 7.366, "alpha": 82.27, "beta": 86.44, "gamma": 72.38}, "sites": [["Zn", "2i", 0.1776, 0.3455, 0.3446], ["Fe", "2i", 0.2337, 0.8444, 0.8056], ["P", "2i", 0.2795, 0.8024, 0.3898], ["P", "2i", 0.3032, 0.3177, 0.9081], ["O", "2i", 0.1158, 0.6456, 0.4275], ["O", "2i", 0.1239, 0.0431, 0.3315], ["O", "2i", 0.1387, 0.5509, 0.8333], ["O", "2i", 0.1829, 0.1367, 0.8935], ["O", "2i", 0.3958, 0.3124, 0.0997], ["O", "2i", 0.4443, 0.7232, 0.2148], ["O", "2i", 0.4481, 0.7839, 0.5509]], "relaxed_in": "r²SCAN+U (U = 2.5 eV on Fe)", "starting_structure": "a calculated one from the Materials Project"}, "ground_state": {"method": "r²SCAN+U", "program": "dft", "energy_above_hull_meV_per_atom": 6, "magnetic_order": "antiferromagnetic"}, "notes_on_the_results": {"notes": ["The remaining notes are on the crystal's structure and ground state.", "The electrons with a U may settle in several states, and this is the lowest that a search found in this cell."]}, "run_times": {"this_property": ["r²SCAN+U single point with electric field gradients (44 atoms, 90 k-points, spin-polarised): 98 s on 16 vCPUs (AMD EPYC)."]}}